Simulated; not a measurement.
{"property": "migration barrier, by several methods", "host": "Si2N2O", "host_structure": "orthorhombic", "defect": "interstitial P", "charge": -1, "unpaired_electrons": 0, "definition": "The highest point of the lowest path that was found on which the guest can travel without end in at least one direction, counted from the defect's lowest form (a form is a relaxed local minimum), at a fixed charge and spin. As for diffusion in equilibrium, the path needn't pass through that form, though a guest that starts there has to get out of it first. The guest may take a host atom's site while that atom stays beside it (within 3.3 Å for the lowest form, unless the path has a lower one, and about 4.7 Å on the way, or 0.3 Å more in the larger cell). It leaves out the energy to form the defect, and any trapping at others. That path is r²SCAN's, for travel along [0 0 1]. A rough first look in r²SCAN tried the charges +5, +3, +1 and −1, and set aside +5, for which it had no lowest form that held its carriers. This one was taken as the lowest of the rest over part of the gap. It needn't be the stable one at a given Fermi level.", "in_every_method": "The structures are r²SCAN's, in fixed supercells on the host's r²SCAN lattice, and the other methods' values are at those. A method shares the doubts of those that it builds on. There is no zero-point, thermal or spin–orbit term, and the two functionals have no added dispersion term. The values are for supercells with no spin polarisation, and a state with opposite moments on two parts of the defect can be lower. A charged cell has a uniform background, and no correction, which would nearly cancel in a barrier.", "check_against_measurements": "The only measured barriers of interstitials in oxides were of H, Li and He in TiO₂, SnO₂ and In₂O₃. The methods agreed far better with each other than with those. The search can miss a lower form or path, which no later method would mend, and a measured barrier can include trapping or be along a harder direction.", "methods": [{"method": "r²SCAN", "program": "dft", "how": "Plane-wave PAW DFT, on the host's r²SCAN lattice, with the supercell fixed and all atoms free. Forms were relaxed from many starts and joined by climbing-image elastic bands, in r²SCAN at 420 eV, in 80 sites with one mean-value k-point. The search then went on from its low forms and hops in 240 sites with the Γ point. In all it took 198 relaxations and 162 bands in r²SCAN. r²SCAN's barrier is from single points on the deciding structures, at 520 eV with one mean-value k-point. Those runs were made earlier, and aren't among the times below.", "known_error": "It missed 5 measured barriers in oxides by 0.42 eV on average (at worst 1.16 too low).", "barrier_eV": 1.48}, {"method": "HSE06", "program": "dft", "how": "r²SCAN's value, plus the change from r²SCAN to HSE06 in self-consistent single points, in 80 sites at 520 eV with one mean-value k-point.", "known_error": "It missed 5 measured barriers in oxides by 0.44 eV on average (at worst 1.17 too low).", "barrier_eV": 1.38}, {"method": "RPA+ on r²SCAN's orbitals", "program": "dft", "how": "r²SCAN's value, plus the change from r²SCAN to exact exchange with random-phase correlation and a local short-range correction, evaluated once on r²SCAN's orbitals. That is for the whole cell of 80 sites at 500 eV, without the cores' correlation, at the one k-point (½, ½, 0).", "known_error": "It missed 5 measured barriers in oxides by 0.47 eV on average (at worst 1.16 too low). Another k-point moved its change by up to 0.24 eV in a test with a small gap, and by 0.03 or less in four others.", "barrier_eV": 1.28, "each_run_with_its_scf": ["8.2 minutes on 32 vCPUs, with 16 GiB", "7.6 minutes on 32 vCPUs, with 16 GiB"]}, {"method": "RPA+ on HSE06's orbitals", "program": "dft", "how": "HSE06's value, plus the change from HSE06 to exact exchange with random-phase correlation and a local short-range correction, evaluated once on HSE06's orbitals. That is for the whole cell of 80 sites at 500 eV, without the cores' correlation, at the one k-point (½, ½, 0).", "known_error": "It missed 5 measured barriers in oxides by 0.47 eV on average (at worst 1.16 too low). Other k-points moved its change by up to 0.05 eV in five hops in Si and Ge.", "barrier_eV": 1.28, "each_run_with_its_scf": ["11.6 minutes on 32 vCPUs, with 24 GiB", "10.9 minutes on 32 vCPUs, with 24 GiB"]}, {"method": "CCSD(T) embedded in RPA+", "program": "dft", "how": "The value in RPA+ on HSE06's orbitals, plus the change when coupled cluster with singles, doubles and perturbative triples replaces it for 62 electrons on and around 1 P, 2 O, 5 Si and 5 N, in the same cell and at the same k-point. It keeps about 8 to 11 virtual natural orbitals for each occupied one, with an MP2 correction for more. The rest of the crystal stays in RPA+.", "known_error": "It missed 5 measured barriers in oxides by 0.46 eV on average (at worst 1.13 too low). A larger region or more virtual orbitals moved it by up to 0.03 eV in five simple closed-shell hops.", "barrier_eV": 1.25, "each_run_with_its_scf_and_rpa": ["36.4 minutes on 32 vCPUs, with 38 GiB", "31.5 minutes on 32 vCPUs, with 38 GiB"]}], "warnings_in_those_runs": {"correlation_precision": "With these settings, the correlated method runs partly below double precision."}, "structures": {"about": "r²SCAN's places in the smaller cell, in Å, of the atoms near the change, at the minimum and then at the saddle, where like atoms are paired by nearness. The saddle needn't lie beside the minimum, so the arrows needn't show a single hop, and an atom's periodic image may be nearer to the guest than the place that is shown. A star marks CCSD(T)'s region.", "unit_cell_ang": [[8.884, 0.0, 0.0], [0.0, 5.501, 0.0], [0.0, 0.0, 4.856]], "supercell_ang": [[8.884, -5.501, 0.0], [8.884, 5.501, 0.0], [0.0, -5.501, 9.712]], "atoms": ["P* 0.00 0.00 0.00 → 0.41 0.92 -0.20", "O* 0.01 0.44 -1.51 → -0.05 -1.25 -0.10", "Si* -1.73 -1.25 0.24 → -1.64 -1.33 0.21", "Si* 1.73 -1.26 0.24 → 1.62 -1.13 0.21", "N* 1.93 2.66 -0.54 → 1.87 2.62 -0.48", "O* -0.01 2.55 -2.70 → -0.06 2.40 -2.69", "Si* 2.92 1.46 0.23 → 2.86 1.32 0.27", "N* 1.93 -2.81 -0.52 → 1.96 -2.78 -0.49", "N* -1.94 -2.81 -0.52 → -2.03 -2.82 -0.56", "Si* 1.53 2.52 -2.22 → 1.49 2.43 -2.18", "Si* -1.55 2.53 -2.22 → -1.60 2.58 -2.25", "N* -2.07 -1.47 1.92 → -1.97 -1.44 1.88", "N* -2.81 -0.10 -0.51 → -2.52 -0.06 -0.54", "N 2.06 -1.47 1.92 → 1.93 -1.40 1.92", "N 2.81 -0.10 -0.51 → 3.01 -0.26 -0.49", "N 2.49 1.31 -2.96 → 2.50 1.27 -2.94", "N -2.50 1.31 -2.96 → -2.51 1.31 -2.97", "Si 2.90 -0.19 -2.21 → 2.97 -0.24 -2.19", "Si -2.91 -0.19 -2.22 → -2.88 -0.19 -2.21", "O 0.00 -3.24 -2.45 → 0.00 -3.26 -2.42", "N -1.94 2.66 -0.54 → -2.05 2.75 -0.60", "O 0.00 2.22 2.47 → 0.03 2.26 2.56", "N 1.99 -1.45 -2.95 → 1.98 -1.46 -2.92", "Si -1.58 -2.93 -2.19 → -1.57 -2.94 -2.21", "N -2.00 -1.45 -2.95 → -1.95 -1.43 -2.96", "Si 1.57 -2.93 -2.19 → 1.58 -2.95 -2.14", "N 2.53 1.31 1.91 → 2.62 1.32 2.00", "O 0.00 -3.19 2.41 → -0.02 -3.27 2.42", "Si -2.93 1.46 0.23 → -2.86 1.46 0.21"]}, "run_times": ["r²SCAN single point, in the DFT code, 2 runs (81 atoms): 7 to 9 s each on 16 vCPUs (AMD EPYC).", "HSE06 single point, in the DFT code, 2 runs (81 atoms): 27 to 28 s each on 16 vCPUs (AMD EPYC).", "RPA+ single point on r²SCAN's orbitals, in the DFT code, 2 runs (81 atoms): 455 to 493 s each on 32 vCPUs (AMD EPYC).", "RPA+ single point on HSE06's orbitals, in the DFT code, 2 runs (81 atoms): 657 to 697 s each on 32 vCPUs (AMD EPYC).", "CCSD(T) within RPA+ single point on HSE06's orbitals, in the DFT code, 2 runs (81 atoms): 1,889 to 2,187 s each on 32 vCPUs (AMD EPYC)."]}